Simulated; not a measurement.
{"material": "amorphous SiO₂/largely crystalline HfO₂ with an oxide layer of 50% Mo and 50% Ta", "family": "dipole layers between amorphous silica and largely crystalline hafnia", "design": {"dopant": "Mo", "codopant": "Ta", "share": 50}, "added_cations_1e14_per_cm2": {"Mo": 3.63, "Ta": 3.63}, "method": "Learned potentials made this structure. NEP89 quenched the two films, and PET-MAD relaxed them, and then, with every mass set to 25 u, melted the middle of the stack at 5000 K, held it at 3200 K for 4.5 ps, cooled it to 1400 K in 9 ps and then to 100 K, and relaxed it. r²SCAN at 500 eV (PAW, Γ point, dipole correction) then relaxed it for up to 12 steps, towards 0.12 eV/Å. Atoms tagged 0 stayed where the potentials put them, and those tagged 2 moved as one body. The undoped stacks' and crystalline oxides' values were calculated beforehand in the DFT code, with the same PAW files. A threshold shift is the vacuum step of a blank, which is the same stack with a layer of HfO₂, less this stack's.", "check_against_measurements": "This method missed its check: for six elements, differences between mean shifts were 0.32 V off, where 0.25 was allowed and predicting no change gives 0.44. That supports a large change's direction, and not its size. The other quantities are unchecked. No measured shift was compared for Mo.", "limits": "There is no silicon channel, gate metal or fixed charge, and the layer was put at the interface by hand. The potentials have no explicit long-range electrostatics. PET-MAD's energies favour large dipoles more than r²SCAN's do, so it probably exaggerates differences between layers. The slab's free faces can set its gap. The melt's height is fixed by an assumed volume for each oxide, which the added thickness mostly repeats.", "note": "This is one small glass. Its step scatters from glass to glass by 0.6 to 1.2 V, depending on the layer, so only the mean of many is a prediction. A state's shares are as the DFT code divides it among the atoms, and another division would give other shares.", "zero_of_the_shifts": "The blank only adds HfO₂ to HfO₂, which should shift nothing, yet its vacuum step lies 0.26 ± 0.05 V from that of the stack with no layer, for an unknown cause. So the zero of these shifts is unsure by about that much, and those from the blank were mostly more negative than the measured ones.", "threshold_shift_of_all_cells_V": {"mean": -0.344, "standard_error": 0.074, "cells": 125, "mean_from_the_stack_with_no_layer": -0.078}, "r2SCAN": {"vacuum_step_hafnia_less_silica_eV": -1.797, "slab_gap_eV": 3.07, "highest_filled_state_shares": {"Si": 0.0, "O": 0.95, "Hf": 0.04, "Mo": 0.0, "Ta": 0.0}, "lowest_empty_state_shares": {"Si": 0.0, "O": 0.38, "Hf": 0.03, "Mo": 0.56, "Ta": 0.03}, "threshold_shift_V": 0.404, "largest_force_left_eV_per_angstrom": 0.098, "dopants": {"Mo": {"effective_coordination_number": 3.89, "oxygen_bond_angstrom": 1.793, "share_of_its_oxygens_on_Si": 0.0, "share_of_its_oxygens_on_Hf": 0.53}, "Ta": {"effective_coordination_number": 4.95, "oxygen_bond_angstrom": 1.931, "share_of_its_oxygens_on_Si": 0.1, "share_of_its_oxygens_on_Hf": 0.65}}, "Si_O_Si_bridges": 47, "oxygens_on_one_Si": 2, "O_O_bonds": 0}, "structure_from_the_learned_potentials": {"cell_angstrom": [10.5, 10.5, 30.0], "elements": "Si O O O O O O O O O Si Si O Si O O O O O Si O O Si Si Si O O Si O O O O O Si Si Si Si O O O Si O Si O O Si O Si O O O O O O O Si Si O O Si O Si Si O O Si O O O O O Si Hf Hf O Hf Hf O O O Hf O Hf O O O O O O O O O O O Hf Hf O O O O O O O O O O O Hf O O O Hf O Hf Hf O Hf O O Hf O Hf Hf O O Hf O O Hf O O Hf Hf O Hf O O O Hf O Hf O O Hf Mo O Mo O O Mo O O Ta O O O O O O O O Ta Ta O O O O O Mo O O O O Ta", "tags": "010010000000111110100001100110100011110101010110101010110010011000011110111212122212222222211122112221121221121212111212122211122111212111121221111111111111111111111111111111", "positions_angstrom": [[1.001, 0.464, 6.097], [0.663, 9.433, 10.049], [0.733, 9.462, 5.47], [10.414, 1.648, 5.755], [4.433, 9.709, 9.876], [9.079, 9.995, 8.434], [3.467, 5.588, 7.309], [7.79, 6.24, 5.109], [2.524, 7.428, 5.484], [0.857, 7.606, 7.422], [3.625, 1.691, 6.56], [9.263, 5.832, 5.691], [8.548, 10.34, 14.434], [4.127, 9.466, 11.465], [2.794, 1.805, 15.551], [7.604, 3.909, 12.011], [7.24, 6.557, 11.503], [1.061, 4.887, 7.658], [1.902, 1.245, 11.275], [0.24, 6.236, 8.051], [2.949, 3.075, 7.047], [9.174, 3.035, 7.788], [0.988, 7.881, 5.819], [8.105, 5.219, 11.186], [2.351, 4.195, 10.947], [4.939, 6.402, 5.16], [7.831, 2.153, 5.73], [0.445, 1.994, 11.024], [0.239, 6.417, 9.626], [4.55, 7.909, 7.241], [7.266, 2.33, 15.206], [6.599, 3.22, 7.788], [0.977, 0.293, 7.702], [2.572, 4.368, 7.921], [8.072, 2.412, 11.575], [0.041, 10.451, 8.964], [0.424, 6.248, 11.223], [7.415, 8.968, 10.286], [10.41, 6.859, 5.099], [5.337, 8.446, 11.893], [3.802, 6.824, 6.276], [7.816, 2.287, 9.979], [9.294, 2.764, 6.165], [9.624, 2.098, 11.984], [5.089, 1.95, 5.893], [6.418, 7.785, 10.837], [2.988, 4.278, 9.468], [7.906, 3.385, 8.765], [0.898, 3.507, 10.754], [3.947, 0.714, 7.794], [4.16, 0.452, 12.203], [9.305, 6.053, 7.316], [10.355, 1.361, 9.692], [6.349, 5.993, 7.27], [1.908, 5.619, 11.555], [3.501, 1.692, 11.359], [7.565, 9.588, 8.764], [6.233, 4.165, 5.334], [0.387, 7.66, 11.946], [6.339, 5.727, 5.664], [6.504, 0.295, 8.539], [4.926, 0.517, 9.045], [1.024, 9.099, 11.609], [2.498, 0.951, 5.649], [7.126, 8.416, 7.745], [6.422, 2.822, 6.201], [9.533, 4.225, 5.439], [9.62, 5.438, 11.701], [5.65, 7.152, 9.555], [3.355, 3.254, 11.842], [4.488, 1.754, 10.044], [5.906, 7.376, 7.976], [0.002, 5.766, 19.418], [7.146, 5.214, 19.329], [7.107, 3.586, 17.746], [8.865, 7.114, 24.472], [5.233, 8.4, 20.695], [1.862, 8.368, 22.888], [1.728, 7.329, 18.801], [1.865, 0.393, 23.083], [3.614, 9.78, 23.372], [5.364, 8.368, 22.89], [7.356, 0.225, 19.34], [0.118, 5.964, 24.896], [3.614, 3.157, 24.843], [8.865, 5.641, 23.086], [0.114, 8.404, 24.845], [5.363, 3.117, 22.887], [7.11, 3.156, 24.842], [7.114, 8.406, 24.848], [3.616, 0.717, 24.896], [2.013, 9.909, 14.631], [3.441, 7.098, 20.938], [4.501, 8.473, 16.259], [3.615, 4.529, 23.372], [0.114, 9.778, 23.374], [1.329, 2.127, 17.908], [2.0, 6.895, 16.021], [0.115, 3.155, 24.841], [7.114, 0.716, 24.901], [1.865, 3.118, 22.887], [7.127, 0.709, 17.338], [7.144, 4.206, 21.193], [3.615, 5.966, 24.899], [1.74, 10.18, 19.446], [8.864, 8.368, 22.89], [5.366, 0.392, 23.082], [1.792, 3.174, 20.75], [7.15, 9.344, 21.183], [5.363, 5.643, 23.083], [3.601, 9.665, 21.285], [7.114, 9.779, 23.376], [3.644, 4.213, 21.308], [1.866, 7.113, 24.47], [5.382, 2.683, 20.797], [0.077, 4.355, 21.251], [8.992, 2.928, 20.709], [8.864, 0.392, 23.087], [4.101, 0.786, 17.486], [5.365, 1.864, 24.47], [8.689, 5.93, 15.072], [8.864, 1.864, 24.472], [5.364, 7.114, 24.472], [7.113, 5.967, 24.896], [9.585, 2.88, 16.572], [3.647, 10.412, 15.693], [9.054, 4.305, 19.234], [0.115, 0.716, 24.897], [1.866, 1.865, 24.47], [0.285, 7.118, 20.836], [0.254, 1.877, 20.439], [1.877, 8.478, 20.732], [7.113, 4.53, 23.372], [6.507, 8.822, 18.826], [0.116, 4.529, 23.371], [3.346, 1.918, 20.268], [5.728, 6.542, 20.117], [5.422, 0.059, 14.685], [9.053, 8.362, 20.814], [1.867, 5.643, 23.08], [0.112, 0.584, 18.593], [3.61, 8.407, 24.842], [8.864, 3.118, 22.888], [3.833, 5.562, 19.723], [2.738, 7.702, 17.283], [2.646, 8.899, 11.719], [7.978, 2.332, 16.983], [6.794, 6.14, 17.55], [10.091, 8.326, 15.228], [1.197, 2.458, 16.068], [5.387, 0.667, 19.883], [0.268, 10.041, 12.687], [3.608, 0.269, 19.16], [5.265, 4.069, 19.367], [8.029, 4.803, 9.586], [9.141, 9.661, 19.234], [1.352, 4.109, 15.839], [8.826, 1.701, 18.792], [7.302, 1.737, 20.793], [4.212, 6.525, 17.857], [1.882, 4.729, 19.404], [7.038, 0.799, 14.175], [5.91, 7.765, 17.404], [7.399, 8.221, 16.248], [0.332, 1.666, 14.566], [2.335, 9.421, 17.063], [0.155, 9.533, 21.352], [7.107, 1.371, 12.381], [8.994, 7.219, 16.096], [8.499, 6.666, 19.92], [9.84, 6.583, 17.566], [10.479, 0.189, 16.638], [4.065, 8.883, 19.005], [0.174, 10.248, 14.644]]}, "structure_after_r2SCAN": {"cell_angstrom": [10.5, 10.5, 30.0], "elements": "Si O O O O O O O O O Si Si O Si O O O O O Si O O Si Si Si O O Si O O O O O Si Si Si Si O O O Si O Si O O Si O Si O O O O O O O Si Si O O Si O Si Si O O Si O O O O O Si Hf Hf O Hf Hf O O O Hf O Hf O O O O O O O O O O O Hf Hf O O O O O O O O O O O Hf O O O Hf O Hf Hf O Hf O O Hf O Hf Hf O O Hf O O Hf O O Hf Hf O Hf O O O Hf O Hf O O Hf Mo O Mo O O Mo O O Ta O O O O O O O O Ta Ta O O O O O Mo O O O O Ta", "tags": "010010000000111110100001100110100011110101010110101010110010011000011110111212122212222222211122112221121221121212111212122211122111212111121221111111111111111111111111111111", "positions_angstrom": [[1.001, 0.464, 6.097], [0.684, 9.427, 10.045], [0.733, 9.462, 5.47], [10.414, 1.648, 5.755], [4.476, 9.706, 9.863], [9.079, 9.995, 8.434], [3.467, 5.588, 7.309], [7.79, 6.24, 5.109], [2.524, 7.428, 5.484], [0.857, 7.606, 7.422], [3.625, 1.691, 6.56], [9.263, 5.832, 5.691], [9.067, 10.528, 14.549], [4.187, 9.454, 11.447], [3.418, 1.748, 15.442], [7.649, 3.905, 12.015], [7.282, 6.553, 11.504], [1.061, 4.887, 7.658], [1.965, 1.241, 11.227], [0.24, 6.236, 8.051], [2.949, 3.075, 7.047], [9.174, 3.035, 7.788], [0.988, 7.881, 5.819], [8.138, 5.214, 11.18], [2.403, 4.191, 10.931], [4.939, 6.402, 5.16], [7.831, 2.153, 5.73], [0.516, 1.999, 10.994], [0.249, 6.42, 9.626], [4.55, 7.909, 7.241], [7.72, 2.467, 15.251], [6.599, 3.22, 7.788], [0.977, 0.293, 7.702], [2.572, 4.368, 7.921], [8.164, 2.425, 11.575], [0.045, 10.44, 8.963], [0.456, 6.229, 11.216], [7.439, 8.963, 10.282], [10.41, 6.859, 5.099], [5.382, 8.432, 11.892], [3.802, 6.824, 6.276], [7.851, 2.288, 9.99], [9.294, 2.764, 6.165], [9.724, 2.139, 11.985], [5.089, 1.95, 5.893], [6.453, 7.774, 10.834], [3.042, 4.287, 9.455], [7.906, 3.385, 8.765], [0.96, 3.503, 10.678], [3.947, 0.714, 7.794], [4.207, 0.434, 12.198], [9.305, 6.053, 7.316], [10.37, 1.344, 9.7], [6.349, 5.993, 7.27], [1.935, 5.602, 11.551], [3.554, 1.686, 11.355], [7.565, 9.588, 8.764], [6.233, 4.165, 5.334], [0.423, 7.647, 11.933], [6.339, 5.727, 5.664], [6.504, 0.295, 8.539], [4.939, 0.52, 9.034], [1.115, 9.055, 11.575], [2.498, 0.951, 5.649], [7.126, 8.416, 7.745], [6.422, 2.822, 6.201], [9.533, 4.225, 5.439], [9.655, 5.416, 11.694], [5.675, 7.143, 9.558], [3.398, 3.249, 11.834], [4.542, 1.754, 10.045], [5.906, 7.376, 7.976], [0.871, 5.865, 19.423], [8.025, 5.343, 19.327], [7.936, 3.775, 17.754], [9.775, 7.227, 24.469], [6.153, 8.514, 20.705], [2.771, 8.482, 22.885], [2.725, 7.272, 18.862], [2.774, 0.507, 23.08], [4.524, 9.894, 23.369], [6.274, 8.482, 22.887], [8.247, 0.374, 19.351], [1.027, 6.078, 24.893], [4.524, 3.271, 24.84], [9.774, 5.755, 23.083], [1.024, 8.517, 24.842], [6.272, 3.231, 22.884], [8.02, 3.27, 24.839], [8.023, 8.52, 24.844], [4.525, 0.83, 24.893], [2.509, 9.858, 14.546], [4.366, 7.224, 20.979], [5.169, 8.49, 16.303], [4.524, 4.642, 23.368], [1.024, 9.892, 23.371], [1.999, 2.313, 17.776], [2.815, 6.649, 16.04], [1.025, 3.269, 24.838], [8.023, 0.83, 24.898], [2.774, 3.232, 22.884], [7.886, 0.846, 17.368], [8.013, 4.336, 21.18], [4.525, 6.08, 24.896], [2.619, 10.236, 19.368], [9.773, 8.482, 22.887], [6.276, 0.506, 23.079], [2.674, 3.278, 20.765], [8.046, 9.489, 21.206], [6.273, 5.756, 23.08], [4.512, 9.791, 21.231], [8.024, 9.892, 23.373], [4.533, 4.337, 21.298], [2.776, 7.227, 24.467], [6.273, 2.841, 20.782], [0.959, 4.467, 21.25], [9.879, 3.04, 20.686], [9.773, 0.505, 23.084], [4.667, 0.736, 17.439], [6.275, 1.977, 24.467], [9.345, 5.991, 15.224], [9.774, 1.978, 24.468], [6.273, 7.227, 24.469], [8.022, 6.081, 24.893], [10.238, 2.922, 16.397], [4.141, 10.357, 15.642], [9.923, 4.419, 19.224], [1.025, 0.83, 24.894], [2.775, 1.979, 24.467], [1.177, 7.249, 20.815], [1.139, 1.993, 20.408], [2.761, 8.564, 20.72], [8.023, 4.643, 23.368], [7.423, 8.997, 18.873], [1.025, 4.643, 23.368], [4.19, 2.026, 20.248], [6.588, 6.713, 19.98], [5.924, 0.048, 14.708], [9.945, 8.49, 20.814], [2.777, 5.757, 23.077], [0.956, 0.728, 18.563], [4.52, 8.521, 24.839], [9.773, 3.231, 22.885], [4.641, 5.702, 19.709], [3.538, 7.608, 17.199], [2.724, 8.829, 11.636], [8.648, 2.463, 16.908], [7.881, 6.451, 17.596], [10.545, 8.442, 15.429], [1.828, 2.475, 15.913], [6.275, 0.892, 19.784], [0.52, 10.008, 12.733], [4.484, 0.356, 19.197], [6.124, 4.227, 19.371], [8.04, 4.801, 9.584], [10.025, 9.799, 19.253], [2.007, 4.09, 15.525], [9.671, 1.842, 18.755], [8.191, 1.868, 20.826], [5.109, 6.519, 17.805], [2.75, 4.776, 19.398], [7.501, 0.879, 14.265], [6.632, 7.933, 17.527], [7.917, 8.403, 16.2], [0.942, 1.657, 14.45], [2.9, 9.238, 16.941], [1.074, 9.649, 21.347], [7.312, 1.352, 12.455], [9.505, 7.256, 16.302], [9.373, 6.752, 20.035], [10.634, 6.702, 17.646], [11.23, 0.323, 16.622], [5.032, 8.954, 18.938], [0.679, 10.248, 14.662]]}, "run_times": ["melt and quench of 2 cells with the learned potential PET-MAD, 64 runs (174 atoms): 3,138 to 5,772 s each on 4 vCPUs (AMD EPYC, Intel Xeon).", "r²SCAN relaxation, 128 runs (174 atoms): 139 to 947 s each on 16 vCPUs (AMD EPYC, Intel Xeon).", "HSE06 single point, 4 runs (174 atoms): 534 to 1,585 s each on 16 vCPUs (AMD EPYC, Intel Xeon)."]}